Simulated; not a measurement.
{"formula": "LuNi4Au", "space_group": "F-43m", "property": "magnetocrystalline anisotropy and orbital moments", "method": {"name": "r²SCAN with spin–orbit coupling, by second variation with a local stand-in for r²SCAN's exchange–correlation kernel in the spins' response", "program": "dft", "known_error": "We haven't tested its orbital moments against measurements."}, "notes": ["Orbital moments are means over a site's atoms, within atomic spheres, in second variation, and positive where parallel to the atom's spin.", "The finest k-mesh has 512 points, with 56 empty bands and a smearing of 0.1 eV."], "caution": "The crystal's structure or ground state is in some doubt; see the notes after the results.", "structure": {"cell": {"a": 6.855}, "sites": [["Lu", "4a", 0, 0, 0], ["Ni", "16e", 0.6242, 0.6242, 0.6242], ["Au", "4c", 0.25, 0.25, 0.25]], "relaxed_in": "r²SCAN", "starting_structure": "a calculated one from the Materials Project"}, "values": {"anisotropy_constant_MJ_per_m3": null, "spin_magnetisation_T": 0.19, "orbital_moments_μB": {"spins along a": {"Lu": -0.003, "Ni": 0.031}}}, "ground_state": {"method": "r²SCAN", "program": "dft", "energy_above_hull_meV_per_atom": 4, "magnetic_order": "ferromagnetic"}, "notes_on_the_results": {"notes": ["Spin–orbit coupling is added to the collinear state by second variation. In r²SCAN the spin moments within atomic spheres are Lu −0.06, Ni 0.40 μB.", "The crystal and its order are cubic, so to second order in the coupling no direction is favoured. The fourth-order constant that is left isn't calculated. In a metal it is usually some hundredths of a MJ/m³, but can be much more where an atom has a large orbital moment.", "The remaining notes are on the crystal's structure and ground state.", "DFT often gives a metal weak moments that the real one lacks, so this one's may not be real."]}, "run_times": {"this_property": ["r²SCAN single point with force-theorem magnetic anisotropy (6 atoms, 8×8×8 k-mesh, spin-polarised): 47 s on 4 vCPUs (AMD EPYC)."]}}